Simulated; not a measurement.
{"formula": "KCu3S2", "space_group": "C2/m", "property": "relaxed structure and ground state", "method": {"name": "r²SCANh", "program": "dft", "in_general": "The crystal is relaxed with density functional theory in a plane-wave PAW code, using r²SCANh, a hybrid of r²SCAN with a tenth of exact exchange, with spin. DFT starts from a learned potential's guess (PET-MAD or PET-OMat) where that lies near the starting structure, and from the starting structure too where the guess goes far. A few collinear magnetic orders are tried wherever a moment survives, and the relaxation keeps the starting symmetry unless such an order lowers it. All this is at 0 K, for perfectly ordered crystals, without zero-point energy, spin–orbit coupling, a Hubbard U or long-range dispersion forces. Here r²SCAN relaxes each crystal first and searches its magnetic orders. r²SCANh then relaxes it again on a coarser k-mesh, and its energy is corrected to the usual mesh by the change that r²SCAN shows between the two. That leaves an error of about 2 meV per atom in an insulator, and up to 20 in a metal. Where both functionals give a crystal no moments and a gap of over 0.15 eV, and r²SCAN shows that the coarser mesh displaces its structure, that is corrected in the same way."}, "values": {"volume_Å3_per_atom": 17.86, "density_g_per_cm3": 4.55, "formation_energy_eV_per_atom": -0.626, "band_gap_eV": 1.43, "least_direct_gap_eV": 1.51, "magnetic_order": "none"}, "structure": {"cell": {"a": 14.607, "b": 3.889, "c": 8.211, "beta": 113.21}, "sites": [["K", "4i", 0.1336, 0, 0.0431], ["Cu", "4i", 0.0645, 0, 0.4091], ["Cu", "4i", 0.311, 0, 0.579], ["Cu", "4i", 0.4042, 0, 0.3594], ["S", "4i", 0.1942, 0, 0.6888], ["S", "4i", 0.4784, 0, 0.7578]], "relaxed_in": "r²SCANh", "starting_structure": "a measured one from the Crystallography Open Database", "before_relaxation": {"space_group": "C2/m", "cell": {"a": 14.773, "b": 3.946, "c": 8.182, "beta": 113.5}, "sites": [["K", "4i", 0.1346, 0, 0.0433], ["Cu", "4i", 0.0606, 0, 0.4021], ["Cu", "4i", 0.3116, 0, 0.5735], ["Cu", "4i", 0.4036, 0, 0.3564], ["S", "4i", 0.1953, 0, 0.6847], ["S", "4i", 0.4796, 0, 0.7605]]}}, "measured": ["Measured at an unlisted temperature: a = 14.773 Å, b = 3.946 Å, c = 8.182 Å and β = 113.50° (Zeitschrift für Naturforschung B 32, 11, 1977; COD 7221193). The relaxed volume is 2.0% smaller. In the measured cell, the relaxed fractional coordinates put every atom within 0.07 Å of its measured place."], "notes_on_the_results": {"notes": ["Relaxed KCu₃S₂: space group C2/m, 12 atoms in the primitive cell, 17.86 Å³ per atom, 4.55 g/cm³", "Neighbours: K has 7 S at 3.20 to 3.36 Å. Cu1 has 3 S (2 at 2.32 and 1 at 2.33 Å) and 7 Cu at 2.63 to 2.95 Å. Cu2 has 2 S at 2.22 and 2.30 Å (122° apart) and 5 Cu (2 at 2.61, 2 at 2.64 and 1 at 2.65 Å) [2 more S at 2.91 Å]. Cu3 has 3 S (1 at 2.27 and 2 at 2.36 Å) and 6 Cu at 2.63 to 2.95 Å [1 more S at 3.01 Å]. S1 has 4 Cu (1 at 2.22, 1 at 2.33 and 2 at 2.36 Å) and 3 K (2 at 3.25 and 1 at 3.36 Å). S2 has 4 Cu (1 at 2.27, 1 at 2.30 and 2 at 2.32 Å) and 4 K (2 at 3.20 and 2 at 3.35 Å) [SCu₄K₄ square antiprism]. The shortest K–Cu distance is 3.48 Å and K–K 3.68 Å.", "Formation energy: −0.626 eV per atom, from bcc K (space group Im-3m), fcc Cu (space group Fm-3m) and orthorhombic S₈ (space group Fddd).", "Magnetism: no moments. No lower state with moments came from a search in r²SCAN, or from a start with high spins in r²SCANh.", "r²SCAN had relaxed the crystal to 17.76 Å³ per atom.", "Band gap (r²SCANh): 1.43 eV, indirect, from the zone-boundary point k = (1, 0, −0.5) to Γ. The least direct gap is 1.51 eV, at Γ. On this structure r²SCAN's gap is 0.77 eV, and its least direct gap is 0.84 eV. Here k is in the reciprocal axes of the conventional cell."]}, "run_times": {"this_calculation": ["r²SCAN single point, 3 runs (12 atoms): from 8 s (48 k-points) to 28 s (200 k-points) on 4 vCPUs (AMD EPYC), summing to 56 s.", "r²SCAN single point, 2 runs (12 atoms): 7 s (240 k-points) and 14 s (288 k-points) on 16 vCPUs.", "r²SCAN relaxation (12 atoms, 96 k-points, 5 steps): 6 s on 16 vCPUs (AMD EPYC).", "r²SCANh single point, 3 runs (12 atoms): from 16 s (80 k-points) to 45 s (48 k-points, spin-polarised) on 16 vCPUs, summing to 94 s.", "r²SCANh single point, 2 runs (12 atoms, 48 k-points): 1.8 min and 2.1 min (spin-polarised) on 16 vCPUs.", "PBEsol+U single point (12 atoms, 16 k-points, spin-polarised): 8 s on 4 vCPUs (AMD EPYC).", "r²SCANh relaxation (12 atoms, 48 k-points, 5 steps): 49 s on 16 vCPUs (AMD EPYC).", "r²SCAN single point with band energies (12 atoms, 108 k-points, bands at 180 k-points): 11 s on 16 vCPUs (AMD EPYC).", "r²SCAN single point with band energies (12 atoms, 108 k-points, bands at 20 k-points): 14 s on 4 vCPUs (AMD EPYC).", "r²SCANh single point with band energies (12 atoms, 80 k-points, bands at 1 k-point): 31 s on 16 vCPUs (AMD EPYC).", "Together these used 2.1 vCPU-hours."]}}